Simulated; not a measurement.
{"formula": "VP2O7", "space_group": "C2/c", "property": "altermagnetism and spin splitting", "method": {"name": "r²SCAN+U (U = 1 eV on V)", "program": "dft", "known_error": "Its classing of a given order agreed with a second analysis for all 137 antiferromagnets in our tests, so it is as sure as the calculated order and structure."}, "notes": ["These values belong to the calculated collinear order, which may well not be the real one, and another order would have others.", "The remaining notes are on the crystal's structure and ground state.", "A real form can lie above another if it is made at high pressure or temperature. DFT can also misrank two forms, as r²SCAN puts rutile above anatase, and hcp Co above bcc.", "r²SCAN+U can choose the wrong magnetic order, or give one to a crystal that really has none.", "A U can give moments to a compound with one d electron that really has none, as it does the metal SrVO₃, and VO₂, whose ions really pair."], "caution": "The crystal's structure or ground state is in some doubt; see the notes after the results.", "values": {"is_altermagnet": false, "largest_spin_moment_within_a_sphere_μB": 0.72}, "structure": {"cell": {"a": 15.099, "b": 4.168, "c": 9.561, "beta": 126.42}, "sites": [["V", "4e", 0, 0.2549, 0.25], ["P", "8f", 0.1707, 0.0047, 0.1514], ["O", "4e", 0, 0.6366, 0.25], ["O", "8f", 0.0884, 0.1685, 0.1635], ["O", "8f", 0.1339, 0.1552, 0.4857], ["O", "8f", 0.2362, 0.2463, 0.8073]], "relaxed_in": "r²SCAN+U (U = 1 eV on V)", "starting_structure": "a measured one from the Crystallography Open Database"}, "ground_state": {"method": "r²SCAN+U", "program": "dft", "energy_above_hull_meV_per_atom": 20, "magnetic_order": "antiferromagnetic", "kind_of_order_is_decided_in_this_method": false}, "notes_on_the_results": {"notes": ["In the calculated order, spins are parallel out to 4.17 Å, and opposed in all of the V–V pairs at 5.20 Å and in all at 5.23 Å. The real crystal's pattern can be another.", "It isn't an altermagnet, since an inversion takes one spin's atoms to the other's, which makes the two spins' bands the same at every k-point. None of the orders that were searched is one.", "The remaining notes are on the crystal's structure and ground state.", "The crystal lies 20 meV per atom above another structure of this formula, one from Alexandria in space group P-1.", "The magnetic order is undecided, since the lowest states are too close to rank with confidence.", "The gap depends on the order: in r²SCAN+U and on the same k-points, another state, with a net moment of 1.0 μB per formula unit, has a gap that is 0.15 eV narrower."]}}